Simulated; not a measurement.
{"formula": "V4WMo3", "space_group": "Pmmm", "property": "Bader charges", "method": {"name": "r²SCAN, with Bader's analysis of the density", "program": "our DFT code", "known_error": "In our tests on over 100 crystals, our DFT code's and VASP's mean charges of an element differed by 0.01 e in the median, and by about 0.3 e at most, in perchlorates, where our DFT code's match a calculation with all the electrons."}, "notes": ["Sites are numbered by element in the order of the structure's list, and are given only where an element's atoms differ by 0.05 e or more.", "A Bader charge is not an oxidation state: in a salt it's usually smaller, and in an alloy it also counts how the atoms share the space.", "Our own script averages the atoms' charges, and gives any maximum of the density on a bond between two like atoms of a non-metal or metalloid to those atoms.", "Electrons between the atoms, as in an electride, count as an atom's unless the density has a maximum there.", "The values leave out spin–orbit coupling."], "structure": {"cell": {"a": 3.062, "b": 4.326, "c": 8.646}, "sites": [["V", "1a", 0, 0, 0], ["V", "1c", 0, 0, 0.5], ["V", "2r", 0, 0.5, 0.2512], ["W", "1f", 0.5, 0.5, 0], ["Mo", "1h", 0.5, 0.5, 0.5], ["Mo", "2s", 0.5, 0, 0.2494]], "relaxed_in": "r²SCAN", "starting_structure": "a calculated one from the Alexandria database"}, "values": {"mean_charges_e": {"V": 0.66, "W": -0.85, "Mo": -0.6}, "charges_of_unlike_sites_e": {"V1": 0.69, "V2": 0.64, "V3": 0.67, "Mo1": -0.66, "Mo2": -0.58}, "mean_basin_volumes_Å3": {"V": 10.6, "W": 19.1, "Mo": 17.7}}, "ground_state": {"method": "r²SCAN", "program": "our DFT code", "energy_above_hull_meV_per_atom": 3, "magnetic_order": "none"}, "run_times": {"this_property": ["Our DFT code, r²SCAN single point with Bader charges (8 atoms, 704 k-points): 29 s on 4 vCPUs (AMD EPYC)."]}}